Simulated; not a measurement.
{"material": "amorphous Si₂₈Ge₆Se₄₇Te₁₉", "family": "infrared chalcogenide glasses", "design": {"base": "Se", "second": "Ge", "second_percent": 6, "third": "Si", "third_percent": 28, "fourth": "Te", "fourth_percent": 19}, "nominal_atomic_percent": {"Ge": 6.0, "Se": 47.0, "Si": 28.0, "Te": 19.0}, "method": "One cell of this glass, which learned potentials quenched from the melt and DFT then relaxed. One cell's values scatter about the glass's. The melts were cooled under a load, which was chosen to bring six trial glasses near their measured densities. So fast a quench leaves more disorder than a real glass has, and the composition may really crystallise or unmix. VASP then calculated the cells in r²SCAN+rVV10 at one k-point, without spin. A cell counts as relaxed if no force is over 0.15 eV/Å. A learned potential proposes how the ions follow a strain or a field, and directions in which it slides are pinned. That can leave one cell's modulus a fifth too high. The moduli are Voigt's averages, an upper bound. Neighbours are counted within 0.4 Å of the sum of their covalent radii but not across four-membered rings, and their means are over the atoms. The mean bond length averages each kind of bond's median. The formation energy is from the elements' crystals and molecules, whose runs had their own cutoff and k-meshes, with no correction. The electrons' responses are plain r²SCAN's. The spectrum is of independent electrons on a finer mesh, with the empty bands raised by HSE06's shift. Tauc's line is fitted where α is 100,000 to 400,000 per cm. The index is at 1550 nm, from that spectrum alone. The index leaves out the defects' absorption, below the Tauc gap or under 0.25 eV in r²SCAN. A nearly gapless cell's index can be a fifth from the others'.", "check_against_measurements": {"summary": "Against measurements on chalcogenide films and glasses, this method's mean error, and its root-mean-square error in a change, were: density 3% low and 4% (32 cases, and 1 with no value); Young's modulus 14% low and 20% (32 cases); index 7% high and 11% (18 cases); dielectric constant κ 4% high and 24% (8 cases, and 2 with no value); Tauc gap 22% low and 29% (27 cases). Over amorphous materials of all sorts, they were 1% high and 2% for 50 bond lengths, and 1% high and 13% for 53 coordination numbers. Between like materials the Tauc gap did no better than predicting no change. There were too few cases to judge dielectric constant κ. No formation energy or thermal conductivity was compared.", "properties": {"density": {"bar": "met", "least_change_taken_as_resolved": "10%"}, "Young's modulus": {"bar": "missed, with an error in a change of 20%, against a bar of 13% and 44% for predicting no change", "least_change_taken_as_resolved": "22%"}, "refractive index": {"bar": "missed, with an error in a change of 11%, against a bar of 3.5% and 22% for predicting no change", "least_change_taken_as_resolved": "13%"}, "mean bond length": {"bar": "missed, with an error in a change of 2.7% among films, against a bar of 2% and 22% for predicting no change", "least_change_taken_as_resolved": "4%"}, "mean coordination number": {"bar": "missed, with an error in a change of 13% (15% among films), against a bar of 10% and 69% for predicting no change", "least_change_taken_as_resolved": "17%"}}, "failed": {"Tauc gap, between like materials": "an error in a change of 29%, against a bar of 9% and 24% for predicting no change"}}, "atoms_in_the_cell": {"Ge": 6, "Se": 47, "Si": 28, "Te": 19}, "density_g_per_cm3": 3.847, "youngs_modulus_gpa": 12.832, "mean_coordination": 2.68, "mean_bond_length_angstrom": 2.377, "formation_energy_ev_per_atom": -0.274, "static_dielectric_constant": 7.483, "refractive_index": 2.417, "tauc_gap_ev": 1.781, "bulk_modulus_gpa": 11.408, "shear_modulus_gpa": 4.888, "electronic_dielectric_constant": 5.733, "hse06_gap_between_levels_at_gamma_ev": 1.113, "failures": [], "structure_from_the_learned_potential": {"cubic_cell_side_angstrom": 14.626, "positions_angstrom": {"Ge": [[13.98, 7.592, 5.155], [7.432, 13.159, 12.589], [11.433, 13.942, 13.699], [10.372, 1.852, 4.693], [8.635, 13.881, 6.016], [9.452, 0.398, 10.301]], "Se": [[2.136, 9.028, 9.072], [3.049, 3.658, 10.658], [4.825, 10.529, 11.418], [2.397, 4.922, 14.246], [6.664, 4.456, 9.226], [13.641, 2.485, 7.486], [13.767, 10.997, 3.324], [13.717, 3.448, 0.778], [5.686, 4.263, 12.832], [4.673, 7.119, 10.922], [7.124, 12.505, 9.318], [11.834, 8.567, 11.157], [4.103, 14.301, 10.932], [3.548, 12.705, 7.928], [6.175, 1.047, 8.196], [4.017, 6.394, 3.252], [2.035, 9.041, 12.971], [2.793, 2.249, 7.542], [1.2, 11.823, 10.987], [5.559, 9.795, 3.129], [10.549, 12.794, 0.98], [4.206, 11.74, 0.151], [13.751, 5.381, 5.991], [10.071, 2.204, 7.071], [5.425, 3.154, 1.855], [0.549, 0.115, 9.634], [2.095, 9.039, 1.688], [8.306, 8.27, 5.448], [9.728, 9.993, 8.483], [2.659, 11.977, 3.592], [2.127, 1.382, 1.263], [12.492, 8.59, 6.733], [0.983, 14.498, 5.712], [10.954, 11.079, 5.237], [11.937, 13.542, 7.913], [5.517, 9.294, 7.858], [2.161, 3.295, 4.106], [3.691, 6.04, 7.475], [12.928, 10.006, 14.43], [9.151, 10.177, 13.444], [8.112, 7.804, 11.04], [11.019, 1.654, 13.838], [11.413, 1.758, 10.241], [14.083, 6.639, 13.358], [10.47, 9.393, 2.213], [14.408, 3.006, 12.021], [4.357, 0.564, 4.313]], "Si": [[9.91, 8.282, 12.368], [9.033, 10.285, 6.286], [3.523, 3.462, 12.9], [5.249, 13.773, 9.046], [4.055, 7.825, 8.84], [2.627, 10.056, 11.04], [11.848, 1.209, 8.067], [7.133, 7.726, 7.386], [2.596, 1.466, 5.413], [12.577, 6.494, 7.661], [10.939, 13.273, 5.826], [4.126, 9.839, 13.501], [5.948, 5.638, 7.342], [12.666, 6.445, 11.548], [8.08, 14.388, 8.317], [10.791, 10.628, 0.335], [3.708, 10.631, 2.081], [2.359, 13.35, 9.79], [8.93, 7.864, 8.894], [0.826, 1.093, 7.632], [13.32, 1.919, 13.745], [1.275, 10.156, 3.515], [5.74, 4.898, 3.348], [3.623, 2.132, 2.786], [4.989, 4.879, 10.735], [12.767, 9.397, 2.021], [5.532, 7.733, 2.129], [0.204, 4.498, 13.698]], "Te": [[10.123, 12.86, 11.61], [3.401, 1.037, 13.727], [5.57, 7.917, 14.243], [7.172, 11.822, 5.591], [8.064, 0.855, 4.068], [7.827, 0.468, 14.395], [14.142, 5.989, 9.586], [13.541, 7.102, 2.607], [11.0, 4.088, 3.573], [10.233, 5.751, 8.263], [12.162, 0.056, 4.174], [6.345, 3.878, 5.601], [1.642, 8.72, 5.514], [9.255, 3.559, 1.592], [14.023, 14.111, 13.697], [7.367, 1.228, 11.795], [10.14, 6.564, 14.161], [7.611, 6.233, 2.339], [10.784, 4.847, 12.119]]}}, "structure_relaxed_by_dft": {"cubic_cell_side_angstrom": 14.7, "positions_angstrom": {"Ge": [[14.036, 7.736, 5.336], [7.466, 13.292, 12.583], [11.491, 13.961, 13.71], [10.538, 1.858, 4.707], [8.737, 13.999, 6.001], [9.56, 0.376, 10.317]], "Se": [[2.239, 9.171, 9.071], [3.061, 3.609, 10.678], [4.894, 10.57, 11.511], [2.417, 4.871, 14.288], [6.638, 4.469, 9.177], [13.746, 2.51, 7.541], [13.712, 11.194, 3.278], [13.811, 3.332, 0.779], [5.712, 4.313, 12.806], [4.623, 7.108, 10.964], [7.231, 12.549, 9.339], [11.882, 8.498, 11.311], [4.256, 14.363, 10.972], [3.645, 12.834, 7.935], [6.302, 1.009, 8.145], [3.946, 6.464, 3.239], [2.031, 9.1, 12.949], [2.837, 2.362, 7.506], [1.301, 11.951, 10.992], [5.37, 9.936, 3.191], [10.56, 12.809, 0.889], [4.101, 11.819, 0.121], [13.961, 5.491, 6.144], [10.189, 2.163, 7.105], [5.405, 3.231, 1.826], [0.685, 0.2, 9.703], [1.919, 9.171, 1.686], [8.355, 8.34, 5.492], [9.726, 9.972, 8.612], [2.517, 12.163, 3.524], [2.221, 1.293, 1.202], [12.596, 8.638, 7.012], [1.046, 14.585, 5.815], [11.103, 11.075, 5.44], [12.089, 13.607, 7.921], [5.644, 9.326, 7.966], [2.097, 3.254, 4.035], [3.706, 6.172, 7.442], [12.878, 9.899, 14.564], [9.158, 10.108, 13.451], [8.165, 7.667, 11.066], [11.106, 1.591, 13.874], [11.554, 1.692, 10.303], [14.153, 6.57, 13.521], [10.371, 9.588, 2.294], [14.509, 2.945, 12.088], [4.392, 0.61, 4.313]], "Si": [[9.916, 8.161, 12.454], [9.12, 10.326, 6.393], [3.568, 3.456, 12.918], [5.372, 13.843, 9.058], [4.111, 7.888, 8.882], [2.692, 10.16, 11.066], [11.967, 1.194, 8.113], [7.2, 7.731, 7.411], [2.618, 1.496, 5.408], [12.72, 6.505, 7.83], [11.035, 13.315, 5.865], [4.103, 9.897, 13.569], [5.944, 5.686, 7.304], [12.75, 6.397, 11.712], [8.217, 14.428, 8.33], [10.751, 10.613, 0.3], [3.559, 10.744, 2.058], [2.487, 13.478, 9.813], [8.99, 7.81, 8.929], [0.9, 1.168, 7.688], [13.397, 1.839, 13.795], [1.125, 10.35, 3.479], [5.7, 5.0, 3.31], [3.641, 2.147, 2.759], [4.978, 4.885, 10.711], [12.664, 9.507, 2.124], [5.484, 7.873, 2.215], [0.216, 4.415, 13.786]], "Te": [[10.17, 12.886, 11.619], [3.521, 1.031, 13.754], [5.528, 8.01, 14.393], [7.31, 11.888, 5.613], [8.188, 0.994, 4.032], [7.937, 0.515, 14.387], [14.259, 5.986, 9.754], [13.388, 7.235, 2.856], [11.035, 4.149, 3.696], [10.344, 5.736, 8.269], [12.253, 14.68, 4.153], [6.302, 3.929, 5.548], [1.548, 9.041, 5.553], [9.12, 3.486, 1.872], [14.088, 14.093, 13.74], [7.495, 1.293, 11.788], [10.075, 6.396, 14.219], [7.552, 6.369, 2.323], [10.889, 4.753, 12.172]]}}, "run_times": ["melt and quench on a learned NEP in LAMMPS, and an anneal on PET-MAD-S 1.6, 6 runs (100 atoms): 1,019 to 1,928 s each on 4 vCPUs (AMD EPYC).", "r²SCAN+rVV10 relaxation in VASP, 6 runs (100 atoms): 260 to 751 s each on 16 vCPUs (AMD EPYC, Intel Xeon).", "r²SCAN response to a field in VASP, 4 runs (100 atoms): 953 to 3,061 s each on 16 vCPUs (AMD EPYC, Intel Xeon).", "r²SCAN+rVV10 force constants in VASP, 4 runs (100 atoms): 654 to 1,199 s each on 16 vCPUs (AMD EPYC, Intel Xeon).", "r²SCAN+rVV10 elastic constants in VASP, 6 runs (100 atoms): 929 to 1,818 s each on 16 vCPUs (AMD EPYC, Intel Xeon).", "HSE06 levels in VASP, 4 runs (100 atoms): 135 to 350 s each on 16 vCPUs (AMD EPYC, Intel Xeon).", "r²SCAN optical spectrum in VASP, 4 runs (100 atoms): 406 to 939 s each on 16 vCPUs (AMD EPYC, Intel Xeon)."]}